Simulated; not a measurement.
{"subject": "A step of wet etching: the Si–N bond of Si(OH)₂F–NHSiH₃, attacked in water by HF with HCl, with 3 further water molecules", "context": "The cluster is a free molecule that stands for one site of silicon nitride, with no lattice to hold it. The etchant is met in HF–HCl cleans. Clusters and etchants are crossed systematically, so this needn't be a workable etch, and one step's rate isn't a film's etch rate.", "cluster_smiles": "O[Si:1](O)(F)[NH:2][SiH3]", "etchant_smiles": "[FH:3].Cl", "numbered_atoms": "1 is the centre, 2 leaves it, and 3 or an atom like it attacks. Protons on N, O, S and halogens are free to move, so the names are of the starting forms.", "total_charge": 0, "method": {"search": "A learned potential (OrbMol-v2), with a correction for the solvent that we fitted to DFT, searched at random for the complexes, intermediates and saddles, with protons passing directly or by way of the other molecules. It kept only paths on which the named etchant breaks the named bond, though a water may bind the centre too, and which leave the cluster's other bonds whole. So an attack by another of the molecules, on another bond or on a capping group may be faster. Most of that search ran on a quicker network that we taught to copy the potential, which then refined the lowest. All structures are closed shells, so no path by way of radicals, or of the solid's own electrons and holes, was searched.", "structures_and_vibrations": "B3LYP-D4 in PySCF, in a C-PCM continuum of water with SMD's radii (but at least 2 Å for metals), then converged the lowest candidates, followed each saddle downhill to both its ends by relaxations in short steps, and gave the vibrations, by differences of its forces. Its basis is def2-SVP on H to F, and def2-TZVP on heavier atoms without the main groups' f functions, with diffuse functions on N, chalcogens and halogens. Every structure, vibration and energy here is from DFT or beyond. ", "energies": "Final energies are single points by PySCF, in the def2-TZVPD basis with density fitting, in SMD's continuum of water at 25 °C, with SMD18's radii for Br and I and at least 2 Å for each metal. Elements past Kr have def2's scalar-relativistic core potentials, and there is no other relativity, no spin–orbit coupling and no counterpoise correction. The second continuum is C-PCM, with 1.2 times the van der Waals radii (1.32 Å for H, and at least 2.4 Å for metals) and no surface tensions. The values in a vacuum are on the same structures. There most ions with two or more negative charges don't bind their last electrons, which only the basis holds in. CCSD(T) is a composite estimate of its basis limit in a vacuum, with ωB97M-V's solvation energy added: Hartree–Fock in quadruple zeta, MP2's correlation extrapolated from triple and quadruple zeta (both by PySCF), and Psi4's DLPNO-CCSD(T) less its local MP2 in triple zeta, with its normal cut-offs, but for a tight one on pairs and looser ones on triples. The bases are jun-cc-pV(n+d)Z for H, B to F and Al to Cl, cc-pwCVnZ for the d block, and aug-cc-pwCVnZ less its highest diffuse shell for the heavier p block, with core potentials from Cu on. The d block's outer cores and the heavier p block's d shells are correlated, and other cores are frozen. On 14 small reactions of ours, the local approximation was 0.014 eV (0.6% of their mean size) from canonical CCSD(T) on average, and at most 0.04 eV (3%), and bound every complex a little too weakly.", "charges_and_bond_orders": "Charges, Wiberg's bond orders (both in intrinsic atomic orbitals) and frontier levels are ωB97M-V's in SMD. Atoms are numbered by their lines in that point's own structure, and angles are in degrees.", "free_energies": "A free energy adds to each method's energy the zero-point and thermal terms of a rigid rotor and harmonic oscillator, with Grimme's free-rotor entropy for soft modes, at 1 mol/L. Each state is the lowest arrangement that was found for it, with no symmetry number or entropy of conformers, so values are for one bond. Changes of conformer and of hydrogen bonds, the moves of protons away from an intermediate's centre or within the reactants' and products' complexes, and a metal's uptake of water are all taken to be fast.", "barriers_and_rates": "The barrier is the largest rise in free energy along the path, from the separate reactants, their complex, or any intermediate that is reached before that rise's top. B3LYP-D4, with estimated thermal terms, judges which minima off the path are so reached. But where such a minimum seemed deep enough to raise the barrier, and its way in lay within about 30 kJ/mol of that top, ωB97M-V at 25 °C settles it for all methods. Every method's barrier is along the path that is lowest by ωB97M-V, which needn't be its own lowest. Rates are Eyring's, with no tunnelling or recrossing. The continuum is that of pure water at 25 °C at every temperature, which is a rough stand-in for a hot or concentrated bath, and its own entropy is counted in the energy. Bringing molecules together costs a gas's entropy here, so a barrier from the separate reactants probably grows too fast with temperature, by roughly 15 kJ/mol in 100 K, and these rates give no reliable activation energy."}, "known_errors": "These calculations missed their check against measurements, in every method. On 31 measured rates of molecules in water, ωB97M-V's barriers are 13 kJ/mol (17%) off on average, which is over a hundredfold in rate. It orders 49 of 53 clearly different pairs of molecules' rates rightly, but its differences are about as far off as the measured ones are large. Against 19 etch rates of Si, Ge and their compounds, each taken as one site's barrier, it's 27 kJ/mol (30%) off, and orders only 16 of 21 clear pairs rightly, so it doesn't predict selectivities. Its 22 activation energies are 30 kJ/mol (51%) too low on average. No molecule tested an oxidation, fluoride's attack on Si, or any bond of Si or Ge but Si–O, and nothing tested HfO₂, ZrO₂, a low-k film or any III–V compound but AlN. For Si–N bonds, ωB97M-V's barriers are 38 kJ/mol (40%) too low on average against six etch rates of silicon nitride, and they wrongly make it faster than silica in dilute HF. In our own tests, three new searches in place of the one, with an earlier and less thorough way of following them up, moved 102 barriers by 4 kJ/mol (6%) on average, 13 of them by over 10, and by at most 26. Converging and vibrating the structures again in a triple-zeta basis on every atom moved 21 smaller cases' barriers by 1.2 kJ/mol (1.4%) on average, and by at most 4. The forces leave out the grid's response. Adding it, on a finer grid, moved 34 structures' free energies by 0.3 kJ/mol on average (0.4% of a typical barrier), and by at most 3.", "separate_reactants": {"about": "The zero of every level is the cluster alone at 1 mol/L, and the etchant together with its waters at 1 mol/L, each in the continuum. That leaves out the coming together of Cl⁻, H₃O⁺ and HF from a dilute bath, whose free energy is +45 kJ/mol by ωB97M-V at 1 mol/L, from three waters round each.", "cluster": {"centre": "Si2", "centre's_charge": 1.97, "centre's_neighbours": [{"atoms": "Si2–N5", "group": "NH(Si), which leaves", "length_ang": 1.689, "bond_order": 0.81, "charge": -1.22, "hydrogen_bonds_accepted": 0}, {"atoms": "Si2–O1", "group": "OH", "length_ang": 1.632, "bond_order": 0.77, "charge": -0.91, "hydrogen_bonds_accepted": 0, "angle_from_the_leaving_atom": 114}, {"atoms": "Si2–O3", "group": "OH", "length_ang": 1.63, "bond_order": 0.76, "charge": -0.91, "hydrogen_bonds_accepted": 0, "angle_from_the_leaving_atom": 106}, {"atoms": "Si2–F4", "group": "F", "length_ang": 1.616, "bond_order": 0.61, "charge": -0.59, "hydrogen_bonds_accepted": 0, "angle_from_the_leaving_atom": 113}], "highest_filled_eV": -10.157, "lowest_empty_eV": 0.668}, "etchant_with_its_waters": {"molecules": "Cl⁻ + HF + H₃O⁺ + 2 H₂O", "highest_filled_eV": -9.801, "imaginary_modes_counted_as_real_per_cm": ["38i"]}}, "mechanism": "associative: the centre takes a new group, and the bond breaks afterwards", "lowest_path_found": [{"point": "the reactants' complex", "molecules": "Si₂H₇NO₂F⁺ + F⁻ + Cl⁻ + H₃O⁺ + 2 H₂O", "free_energy_at_25_C_kJ_per_mol": {"ωB97M-V": 19.5, "PBE0-D3(BJ)": 12.5, "r²SCAN-D4": 13.4, "LC-ωPBE-D3(BJ)": 18.0, "CCSD(T)": 19.4, "ωB97M-V in C-PCM": 18.7}, "energy_without_thermal_terms_by_ωB97M-V_kJ_per_mol": -51.7, "centre": "Si2", "centre's_charge": 1.99, "centre's_neighbours": [{"atoms": "Si2–N5", "group": "NH₂(Si), which leaves", "length_ang": 1.816, "bond_order": 0.56, "charge": -0.98, "hydrogen_bonds_accepted": 0}, {"atoms": "Si2–O1", "group": "OH", "length_ang": 1.589, "bond_order": 0.86, "charge": -0.94, "hydrogen_bonds_accepted": 0, "angle_from_the_leaving_atom": 105}, {"atoms": "Si2–O3", "group": "OH", "length_ang": 1.599, "bond_order": 0.85, "charge": -0.92, "hydrogen_bonds_accepted": 0, "angle_from_the_leaving_atom": 110}, {"atoms": "Si2–F4", "group": "F", "length_ang": 1.599, "bond_order": 0.64, "charge": -0.58, "hydrogen_bonds_accepted": 0, "angle_from_the_leaving_atom": 102}]}, {"point": "saddle 1", "what": "Between the two ends of its descents, Si2–F7 forms.", "unstable_mode_per_cm": "172i", "that_mode_mostly_changes": ["Si2–F7"], "free_energy_at_25_C_kJ_per_mol": {"ωB97M-V": 29.9, "PBE0-D3(BJ)": 33.0, "r²SCAN-D4": 29.4, "LC-ωPBE-D3(BJ)": 34.1, "CCSD(T)": 32.2, "ωB97M-V in C-PCM": 29.8}, "energy_without_thermal_terms_by_ωB97M-V_kJ_per_mol": -44.3, "centre": "Si2", "centre's_charge": 1.96, "centre's_neighbours": [{"atoms": "Si2–N5", "group": "NH₂(Si), which leaves", "length_ang": 1.817, "bond_order": 0.56, "charge": -0.97, "hydrogen_bonds_accepted": 0}, {"atoms": "Si2–O1", "group": "OH", "length_ang": 1.604, "bond_order": 0.84, "charge": -0.91, "hydrogen_bonds_accepted": 0, "angle_from_the_leaving_atom": 114}, {"atoms": "Si2–O3", "group": "OH", "length_ang": 1.622, "bond_order": 0.8, "charge": -0.9, "hydrogen_bonds_accepted": 0, "angle_from_the_leaving_atom": 115}, {"atoms": "Si2–F4", "group": "F", "length_ang": 1.625, "bond_order": 0.58, "charge": -0.6, "hydrogen_bonds_accepted": 0, "angle_from_the_leaving_atom": 97}, {"atoms": "Si2–F7", "group": "F", "length_ang": 2.367, "bond_order": 0.15, "charge": -0.66, "hydrogen_bonds_accepted": 1, "angle_from_the_leaving_atom": 77}]}, {"point": "intermediate 1", "what": "an adduct", "molecules": "Si₂H₇NO₂F₂ + Cl⁻ + H₃O⁺ + 2 H₂O", "free_energy_at_25_C_kJ_per_mol": {"ωB97M-V": -25.5, "PBE0-D3(BJ)": -20.4, "r²SCAN-D4": -24.4, "LC-ωPBE-D3(BJ)": -21.5, "CCSD(T)": -27.3, "ωB97M-V in C-PCM": -23.3}, "energy_without_thermal_terms_by_ωB97M-V_kJ_per_mol": -112.9, "centre": "Si2", "centre's_charge": 1.96, "centre's_neighbours": [{"atoms": "Si2–N5", "group": "NH₂(Si), which leaves", "length_ang": 1.949, "bond_order": 0.44, "charge": -0.94, "hydrogen_bonds_accepted": 0}, {"atoms": "Si2–O1", "group": "OH", "length_ang": 1.663, "bond_order": 0.7, "charge": -0.88, "hydrogen_bonds_accepted": 1, "angle_from_the_leaving_atom": 87}, {"atoms": "Si2–O3", "group": "OH", "length_ang": 1.675, "bond_order": 0.68, "charge": -0.86, "hydrogen_bonds_accepted": 1, "angle_from_the_leaving_atom": 88}, {"atoms": "Si2–F4", "group": "F", "length_ang": 1.633, "bond_order": 0.59, "charge": -0.6, "hydrogen_bonds_accepted": 0, "angle_from_the_leaving_atom": 87}, {"atoms": "Si2–F7", "group": "F", "length_ang": 1.684, "bond_order": 0.54, "charge": -0.63, "hydrogen_bonds_accepted": 0, "angle_from_the_leaving_atom": 179}]}, {"point": "saddle 2", "what": "Between the two ends of its descents, Si2–N5 breaks.", "unstable_mode_per_cm": "70i", "that_mode_mostly_changes": ["Si2–N5"], "free_energy_at_25_C_kJ_per_mol": {"ωB97M-V": -15.8, "PBE0-D3(BJ)": -7.3, "r²SCAN-D4": -13.8, "LC-ωPBE-D3(BJ)": -5.3, "CCSD(T)": -18.1, "ωB97M-V in C-PCM": -12.7}, "energy_without_thermal_terms_by_ωB97M-V_kJ_per_mol": -84.5, "centre": "Si2", "centre's_charge": 2.04, "centre's_neighbours": [{"atoms": "Si2–N5", "group": "NH₂(Si), which leaves", "length_ang": 2.846, "bond_order": 0.09, "charge": -1.02, "hydrogen_bonds_accepted": 0}, {"atoms": "Si2–O1", "group": "OH", "length_ang": 1.614, "bond_order": 0.8, "charge": -0.89, "hydrogen_bonds_accepted": 0, "angle_from_the_leaving_atom": 77}, {"atoms": "Si2–O3", "group": "OH", "length_ang": 1.616, "bond_order": 0.77, "charge": -0.89, "hydrogen_bonds_accepted": 1, "angle_from_the_leaving_atom": 81}, {"atoms": "Si2–F4", "group": "F", "length_ang": 1.609, "bond_order": 0.62, "charge": -0.59, "hydrogen_bonds_accepted": 0, "angle_from_the_leaving_atom": 176}, {"atoms": "Si2–F7", "group": "F", "length_ang": 1.606, "bond_order": 0.62, "charge": -0.57, "hydrogen_bonds_accepted": 0, "angle_from_the_leaving_atom": 76}]}, {"point": "the products' complex", "molecules": "SiH₂O₂F₂ + SiH₆N⁺ + Cl⁻ + 3 H₂O", "free_energy_at_25_C_kJ_per_mol": {"ωB97M-V": -67.8, "PBE0-D3(BJ)": -66.0, "r²SCAN-D4": -67.0, "LC-ωPBE-D3(BJ)": -61.0, "CCSD(T)": -74.9, "ωB97M-V in C-PCM": -72.9}, "energy_without_thermal_terms_by_ωB97M-V_kJ_per_mol": -143.1, "centre": "Si2", "centre's_charge": 2.05, "centre's_neighbours": [{"atoms": "Si2–N5", "group": "NH₃(Si), which leaves", "length_ang": 4.672, "bond_order": 0, "charge": -0.79, "hydrogen_bonds_accepted": 0}, {"atoms": "Si2–O1", "group": "OH", "length_ang": 1.603, "bond_order": 0.82, "charge": -0.93, "hydrogen_bonds_accepted": 0}, {"atoms": "Si2–O3", "group": "OH", "length_ang": 1.604, "bond_order": 0.81, "charge": -0.93, "hydrogen_bonds_accepted": 1}, {"atoms": "Si2–F4", "group": "F", "length_ang": 1.604, "bond_order": 0.63, "charge": -0.58, "hydrogen_bonds_accepted": 0}, {"atoms": "Si2–F7", "group": "F", "length_ang": 1.603, "bond_order": 0.63, "charge": -0.58, "hydrogen_bonds_accepted": 0}]}], "barrier": {"at_25_C_kJ_per_mol": {"ωB97M-V": 29.9, "PBE0-D3(BJ)": 33.0, "r²SCAN-D4": 29.4, "LC-ωPBE-D3(BJ)": 34.1, "CCSD(T)": 32.2, "ωB97M-V in C-PCM": 29.8}, "range_over_the_methods_kJ_per_mol": 4.7, "that_range_as_percent_of_ωB97M-V's_barrier": 16, "by_ωB97M-V_it_runs": "from the separate reactants to saddle 1", "its_parts_by_ωB97M-V_kJ_per_mol": {"energy_in_a_vacuum": -82.7, "the_continuum": 38.3, "zero_point_energy": 18.9, "thermal_enthalpy": -1.0, "minus_T_times_entropy": 56.4}, "the_same_rise_by_the_structures'_B3LYP-D4_kJ_per_mol": 30.4}, "rates": [{"celsius": 25, "barrier_by_ωB97M-V_kJ_per_mol": 29.9, "log10_of_the_rate_per_second_with_1_mol_per_L_of_etchant_with_its_parts_together": {"ωB97M-V": 7.5, "PBE0-D3(BJ)": 7.0, "r²SCAN-D4": 7.6, "LC-ωPBE-D3(BJ)": 6.8, "CCSD(T)": 7.1, "ωB97M-V in C-PCM": 7.6}}, {"celsius": 80, "barrier_by_ωB97M-V_kJ_per_mol": 40.4, "log10_of_the_rate_per_second_with_1_mol_per_L_of_etchant_with_its_parts_together": {"ωB97M-V": 6.9, "PBE0-D3(BJ)": 6.4, "r²SCAN-D4": 7.0, "LC-ωPBE-D3(BJ)": 6.3, "CCSD(T)": 6.5, "ωB97M-V in C-PCM": 6.9}}], "net_reaction": {"about": "That bond's reaction with the neutral reagent, between separate molecules in the continuum with no explicit water, each at 1 mol/L but for water, which is pure. Against eight measured equilibria, ωB97M-V's net reactions are 28 kJ/mol (109%) too favourable for the four in which HF replaces a borate's OH, and 6 (47%) off on average for the rest. Against the NBS tables (Wagman et al., J. Phys. Chem. Ref. Data 11, Suppl. 2, 1982), ωB97M-V in SMD hydrates a lone HF 14 kJ/mol (43%) too weakly, and a water 4 kJ/mol (16%) too strongly, which by itself makes the side with HF too high.", "smiles": "F + O[Si](O)(F)N[SiH3] >> N[SiH3] + O[Si](O)(F)F", "free_energy_at_25_C_kJ_per_mol": {"ωB97M-V": -64.5, "PBE0-D3(BJ)": -61.2, "r²SCAN-D4": -70.2, "LC-ωPBE-D3(BJ)": -59.4, "CCSD(T)": -65.1, "ωB97M-V in C-PCM": -66.2}, "energy_without_thermal_terms_by_ωB97M-V_kJ_per_mol": -56.2}, "other_saddles_or_held_points": {"about": "These are the structures' own B3LYP-D4 energies, with no thermal terms, above the reactants' complex. None is on the paths above.", "list": [{"between": ["intermediate 1", "an adduct"], "is_a_saddle": true, "energy_kJ_per_mol": -4.8, "changing_bonds_ang": ["O–H 1.17", "O–H 1.25"]}, {"between": ["the products' complex", "an adduct"], "is_a_saddle": true, "energy_kJ_per_mol": 9.0, "changing_bonds_ang": ["Si–N 2.62", "O–H 1.52", "O–H 1.03"]}, {"between": ["intermediate 1", "an adduct"], "is_a_saddle": true, "energy_kJ_per_mol": 11.3, "changing_bonds_ang": ["N–H 1.41", "O–H 1.14"]}, {"between": ["the reactants' complex", "an adduct"], "is_a_saddle": true, "energy_kJ_per_mol": 56.0, "changing_bonds_ang": ["Si–F 2.35", "F–H 1.21", "O–H 1.15"]}]}, "starts_in_the_search": 9590, "series": ["Si–NHSiH₃, with OH or F on the centre, in which what changes is the number of F groups on the centre", "Si(OH)₂F–NHSiH₃ with each etchant"], "structures_ang": {"the separate cluster": ["O 1.959 0.740 -1.423", "Si 1.057 0.473 -0.090", "O 0.198 1.749 0.450", "F 2.207 0.160 1.001", "N -0.049 -0.793 -0.254", "Si -1.603 -1.010 0.503", "H 1.513 0.942 -2.260", "H 0.645 2.540 0.787", "H 0.229 -1.545 -0.888", "H -1.541 -0.565 1.915", "H -2.675 -0.238 -0.178", "H -1.939 -2.452 0.436"], "the reactants' complex": ["O -1.858 0.019 0.816", "Si -0.703 -0.494 1.779", "O 0.007 -1.897 1.489", "F -1.197 -0.532 3.300", "N 0.526 0.842 1.810", "Si -0.046 2.568 1.494", "F -2.672 -1.250 -1.124", "Cl 2.619 0.560 -0.484", "O 1.249 -2.205 -0.829", "O 0.271 1.099 -2.511", "O -0.679 -1.315 -2.428", "H -2.232 -0.517 0.017", "H 0.466 -2.099 0.623", "H 1.050 0.812 2.700", "H -0.387 2.624 0.065", "H -1.204 2.781 2.380", "H 1.104 3.420 1.845", "H 1.861 -1.427 -0.801", "H 0.025 -1.768 -1.877", "H 1.796 -2.987 -1.004", "H 1.269 0.652 1.072", "H 1.027 1.028 -1.880", "H -0.334 1.740 -2.105", "H -1.602 -1.304 -1.844", "H -0.357 -0.351 -2.504"], "saddle 1": ["O -1.142 -1.596 1.379", "Si -1.017 -1.727 -0.215", "O -2.306 -1.986 -1.164", "F -0.277 -3.162 -0.405", "N 0.287 -0.695 -0.947", "Si 1.314 -1.350 -2.323", "F -2.030 0.410 -0.314", "Cl 2.506 0.168 1.078", "O 1.178 2.767 -0.116", "O -0.115 0.496 2.740", "O -1.104 2.179 0.988", "H -0.877 -0.795 1.901", "H -2.895 -1.216 -1.240", "H 0.972 -0.409 -0.188", "H 0.381 -1.967 -3.282", "H 2.002 -0.170 -2.880", "H 2.244 -2.316 -1.717", "H 1.180 2.684 -1.084", "H -1.557 1.404 0.377", "H -0.161 0.192 -1.226", "H 1.713 2.003 0.206", "H 0.818 0.416 2.421", "H -0.080 0.525 3.709", "H -0.777 1.677 1.793", "H -0.255 2.469 0.509"], "intermediate 1": ["O 1.188 -1.392 -0.243", "Si -0.035 -1.714 0.836", "O -1.609 -1.181 0.624", "F 0.326 -2.381 2.282", "N 0.365 0.016 1.641", "Si 2.099 0.413 2.001", "F -0.366 -3.227 0.176", "Cl -0.207 2.944 0.155", "O -1.364 0.366 -2.927", "O -2.301 0.980 -0.685", "O 1.082 0.876 -1.942", "H 1.388 -2.108 -0.867", "H -2.213 -1.860 0.282", "H 0.010 0.796 1.057", "H 2.763 -0.823 2.456", "H 2.089 1.429 3.074", "H 2.702 0.946 0.769", "H -1.591 0.977 -3.646", "H -0.187 0.084 2.506", "H -0.407 0.548 -2.700", "H -2.082 0.166 -0.126", "H -1.669 1.710 -0.373", "H -1.987 0.740 -1.664", "H 0.809 1.596 -1.331", "H 1.198 0.100 -1.354"], "saddle 2": ["O 0.586 1.146 -3.234", "Si 0.727 -0.022 -2.129", "O 1.473 0.253 -0.723", "F 1.718 -1.058 -2.858", "N -1.181 1.729 -0.950", "Si -2.142 0.832 0.198", "F -0.578 -0.942 -1.948", "Cl 1.238 2.561 1.184", "O 0.880 0.086 3.040", "O -0.606 -2.922 0.450", "O 1.445 -1.574 1.212", "H -0.008 1.884 -3.031", "H 1.352 1.074 -0.154", "H -1.736 2.212 -1.662", "H -1.262 -0.072 0.967", "H -3.140 0.046 -0.566", "H -2.872 1.695 1.168", "H -0.867 -2.508 -0.390", "H -0.561 2.414 -0.504", "H 1.549 0.120 3.743", "H 0.982 0.936 2.538", "H -0.399 -3.843 0.225", "H 0.629 -2.146 0.962", "H 1.202 -0.958 2.016", "H 1.571 -0.944 0.445"], "the products' complex": ["O 0.097 0.008 -2.305", "Si -1.471 0.308 -2.161", "O -1.970 0.969 -0.787", "F -1.953 1.284 -3.339", "N 1.819 -0.917 0.922", "Si 0.894 -2.342 0.240", "F -2.233 -1.070 -2.457", "Cl 0.034 0.448 3.136", "O -2.462 -0.289 1.418", "O -0.041 2.534 0.719", "O 1.802 1.321 -0.804", "H 1.943 -0.133 0.237", "H -2.163 0.429 0.052", "H 1.310 -0.493 1.741", "H 1.000 -3.398 1.264", "H -0.488 -1.875 0.057", "H 1.561 -2.704 -1.022", "H 2.514 1.874 -1.159", "H 0.778 0.546 -1.802", "H 2.759 -1.176 1.251", "H -1.686 -0.113 2.006", "H -0.010 1.972 1.526", "H -0.785 2.163 0.204", "H -2.473 -1.252 1.301", "H 1.223 1.905 -0.239"]}, "run_times": ["search by a learned potential (OrbMol-v2) plus a model of solvation (25 atoms): 972 s on 32 vCPUs (Intel Xeon).", "convergence of saddles, with the descents to their ends, by B3LYP-D4 in C-PCM water, in PySCF, 6 runs (25 atoms): 474 to 996 s each on 8 vCPUs (AMD EPYC, Intel Xeon).", "relaxation of the lowest candidates by B3LYP-D4 in C-PCM water, in PySCF, 4 runs (25 atoms): 165 to 1,147 s each on 8 vCPUs (Intel Xeon).", "vibrations by B3LYP-D4 in C-PCM water, in PySCF, 5 runs (25 atoms): 850 to 1,647 s each on 16 vCPUs (AMD EPYC, Intel Xeon).", "def2-TZVPD single points in PySCF, in four functionals in SMD water, and in ωB97M-V also in C-PCM and a vacuum, 14 runs (2 to 25 atoms): 11 to 1,066 s each on 4 vCPUs (AMD EPYC, Intel Xeon).", "search by a learned potential (OrbMol-v2) plus a model of solvation, 2 runs (12 to 13 atoms): 90 to 255 s each on 16 vCPUs (AMD EPYC, Intel Xeon).", "relaxation of the lowest candidates by B3LYP-D4 in C-PCM water, in PySCF, 5 runs (2 to 13 atoms): 12 to 258 s each on 4 vCPUs (AMD EPYC).", "vibrations by B3LYP-D4 in C-PCM water, in PySCF, 5 runs (2 to 13 atoms): 7 to 370 s each on 4 vCPUs (AMD EPYC).", "search by a learned potential (OrbMol-v2) plus a model of solvation, 3 runs (2 to 7 atoms): 11 to 118 s each on 4 vCPUs (AMD EPYC)."]}